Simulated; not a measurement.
{"formula": "Mg14FeVO16", "space_group": "P4/mmm", "property": "magnetic ordering temperature, exchange couplings and magnons", "method": {"name": "r²SCAN linear response, with a classical Monte Carlo", "program": "The DFT code and UppASD 6.0.2"}, "notes": ["The spins are turned slightly, with all the electrons free to relax, and the energy is mapped on E = −Σ J e·e over pairs of unit vectors, so a positive J favours parallel spins.", "The magnons are from linear spin-wave theory without anisotropy.", "The response leaves out the U with which the crystal was relaxed.", "The Curie–Weiss temperature is much rougher than an ordering temperature, and can have the wrong sign where couplings compete.", "A coupling's neighbours are the number of such pairs that an atom of its first site has, on average.", "The remaining notes are on the crystal's structure and ground state.", "In our tests on oxides, the gap in r²SCAN with a U missed measured ones by 0.5 eV on average, and was about as often too wide as too narrow.", "r²SCAN+U can choose the wrong magnetic order, or give one to a crystal that really has none."], "caution": "Some of these results are doubtful; see the notes after them.", "values": {"neel_temperature_K": null, "mean_field_temperature_K": 202, "curie_weiss_temperature_K": -192, "model_keeps_the_order": true, "magnon_bandwidth_meV": 35, "fastest_magnon_speed_km_per_s": 19, "slowest_magnon_speed_km_per_s": 1.7, "mean_spins_with_what_they_induce_μB": {"Fe": 3.95, "V": 2.96}, "chief_couplings": [{"pair": "Fe–Fe", "distance_Å": 4.21, "neighbours": 2, "spins": "opposed", "J_meV": -25.5}, {"pair": "V–V", "distance_Å": 4.21, "neighbours": 2, "spins": "opposed", "J_meV": -25.2}, {"pair": "Fe–V", "distance_Å": 5.98, "neighbours": 4, "spins": "parallel", "J_meV": 0.09}]}, "structure": {"cell": {"a": 8.462, "c": 4.21}, "sites": [["Mg", "2e", 0, 0.5, 0.5], ["Mg", "4k", 0.2494, 0.2494, 0.5], ["Mg", "4l", 0.2526, 0, 0], ["Mg", "4n", 0.2494, 0.5, 0], ["Fe", "1b", 0, 0, 0.5], ["V", "1d", 0.5, 0.5, 0.5], ["O", "1a", 0, 0, 0], ["O", "1c", 0.5, 0.5, 0], ["O", "2f", 0, 0.5, 0], ["O", "4j", 0.2497, 0.2497, 0], ["O", "4m", 0.2556, 0, 0.5], ["O", "4o", 0.2459, 0.5, 0.5]], "relaxed_in": "r²SCAN+U (U = 2.5 eV on Fe and 1 eV on V)", "starting_structure": "a calculated one from the Materials Project"}, "ground_state": {"method": "r²SCAN+U", "program": "dft", "energy_above_hull_meV_per_atom": 30, "magnetic_order": "antiferromagnetic"}, "notes_on_the_results": {"notes": ["In this calculation it is an insulator.", "All of one atom's couplings add up to: Fe +52.6, V +51.2 meV. In such a sum each counts as positive where it favours this order. The model fades them out between 7 and 14 Å, and each sum is of the faded ones, though the chief couplings are given whole. In the model, parallel spins lie 51 meV per spin above this order, with the structure held.", "In the model this order is stable against every small turn, so no spiral, canting or other order lies lower.", "In a classical Monte Carlo (UppASD) it orders at 25 K, against 202 K in mean field. Its couplings of over a twentieth of the strongest join the spins only into chains. The Monte Carlo's figure then rests on what little holds the order together, and on the shape of the sample that was simulated, so it isn't given as a value. Whether and where the real crystal orders would also depend on quantum fluctuations and on the anisotropy, which is left out.", "The response is on a k-mesh of 54 points, with a smearing of 0.05 eV.", "With the same couplings, quantum spins that all had one S would have mean-field and Curie–Weiss temperatures (S + 1)/S times as large as these classical ones. But the model's moments differ in size, and if the real spins do too, no such factor holds.", "For Cr, Mn, Fe and Ni, r²SCAN's couplings are usually too strong (judging by Alaei et al., arXiv:2504.15764). Classical spins order too low, which partly hides that in the temperature.", "The remaining notes are on the crystal's structure and ground state.", "The lowest calculated mixture of competing phases rests on the fitted energy of Fe, with which that metal's compounds are usually off by 0.1 eV for each of its atoms, and seldom by over 0.3. Alloys and other metal-rich compounds of Fe are left out in r²SCAN+U, and one of them might lower the mixture."]}, "run_times": {"this_property": ["r²SCAN single point (64 atoms, 36 k-points, spin-polarised, light settings): 20 s on 16 vCPUs (AMD EPYC).", "r²SCAN single point with exchange couplings (64 atoms, 54 k-points, spin-polarised): 3.8 min on 16 vCPUs (Intel Xeon).", "UppASD, classical Heisenberg Monte Carlo temperature scan with the model's ground state and spin waves (4 spins and 148 couplings per cell, supercells of some thousands of spins): 74 s on 2 vCPUs (AMD EPYC).", "Together these used 68 vCPU-minutes."]}}